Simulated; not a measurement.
{"material": "ScSi on AlAs(110)", "family": "semiconductors under one contact", "design": {"semiconductor": "AlAs", "face": "(110)", "contact": "ScSi"}, "name": "ScSi on AlAs(110)", "semiconductor": "AlAs", "semiconductor_face": "(110)", "contact": "ScSi", "contact_structure": "CrB type", "contact_space_group": "Cmcm", "spin": "none, so any magnetic order is left out", "terminating_element": null, "segregated_element": null, "method": "Periodic cells of alternating semiconductor and contact, each with two interfaces and its own orientation of the contact, which takes the strain. The learned potential PET-MAD chose each cell's endings and arrangement. Our DFT code then relaxed all but the semiconductor's middle in r²SCAN (PAW, 480 eV). A barrier joins r²SCAN's Fermi level to the bulk's HSE06 band edges through the electrostatic potential in that middle, with spin–orbit coupling in the valence edge. It and the interface energy are means of the cell's two interfaces. The interface energy is against the bulk semiconductor and the strained contact, whose strain energy is the learned potential's, at the chemical potentials given, which are in the middle of any range that is left free, and against the pure element for any added atoms. That with no reservoir has each cell at the potentials that favour it least, of those that the two crystals allow. A relaxation has settled once its forces are under 0.12 eV/Å and the next step promises under 0.03 eV, or once they are under 0.35 eV/Å and two steps have gained under 0.03 eV.", "check_against_measurements": {"summary": "The calculated electron barriers were compared with 84 published values, for cleanly laid metals and a few silicides on 16 semiconductors, and their difference between two semiconductors under one contact was 0.42 eV off (root mean square), or 0.38 eV without two partly finished cases. Diamond, SiC, GaN and ZnO were then set aside, as their barriers had been 0.6 to 1.2 eV off in separate checks of changing the contact, and on the other eleven it was 0.30 eV off, against 0.58 eV for predicting none, with barriers that were 0.16 eV too low on average, and nearly 0.4 eV on ZnS, ZnTe and CdTe. The difference between two contacts on one III–V crystal was worse than predicting none, and so was that between two nitrides or other such compounds on Si or Ge. On Ge, counting a later comparison, six of the seven contacts that were calculated under 0.35 eV measure 0.49 to 0.60. The ordered alloys, InAs, GaSb, AlSb, AlP, BP, BAs, BeTe, CdSe, the polar faces of CdS, compound contacts on any of these but Si and Ge, hole barriers, interface energies and the effect of changing the face are unchecked.", "properties": {"electron barrier": {"bar": "missed, with an error in a change of 0.42 eV, against a bar of 0.40 and 1.50 for predicting no change, once two partly finished cases are counted", "least_change_taken_as_resolved": "0.45 eV"}}, "failed": {"a barrier's change between two contacts on one III–V crystal": "an error in a change of 0.22 eV, against a bar of 0.40 and 0.17 for predicting no change", "a barrier's change between two nitrides or other such compounds on Si or Ge": "an error in a change of 0.36 eV, against a bar of 0.40 and 0.26 for predicting no change"}}, "notes": ["arsenic's chemical potential is against its layers as r²SCAN relaxed them, which lie much further apart than in grey arsenic", "every interface is clean and at 0 K; the search lets the outer 3 to 4 Å of each crystal mix, which for a reactive metal can take up most or all of the contact, as that may be only 11 Å thick", "the search is short and can miss the lowest arrangement, and the barriers have no image lowering or band bending", "the k-mesh is shifted to leave out the zone's centre, so states at a band's very edge aren't sampled; a negative barrier means that the Fermi level lies in the band, and its size is rough", "VASP supplied the band edges' small steps from the k-mesh to the true extrema, and the spin–orbit shift"], "caution": "Some of these results are doubtful; see the notes after them.", "electron_barrier_eV": 0.77, "hole_barrier_eV": 1.23, "hse06_band_gap_eV": 1.99, "interface_energy_J_per_m2": -0.03, "interface_energy_with_no_reservoir_J_per_m2": 1.24, "values_are": "means over the cells", "cells_without_a_result": 0, "barrier_standard_error_eV": 0.14, "barrier_standard_error_is": "from the 0.14 eV by which such a contact's cells usually scatter", "chemical_potentials_against_the_elements_eV": {"Al": -0.63, "As": -0.63, "Sc": -0.89, "Si": -0.89}, "cells": [{"contact_face": "(010)", "contact_strains_percent": [3.3, 0.6], "area_angstrom2": 91.1, "formula": "Al47As53Sc36Si24", "electron_barrier_eV": 0.77, "hole_barrier_eV": 1.23, "interface_energy_J_per_m2": -0.03, "depth_of_the_deepest_atom_whose_bonding_differs_from_the_bulks_angstrom": 4.1, "k_mesh": [4, 2, 1], "largest_force_eV_per_angstrom": 0.1, "relaxation_settled": true, "thickest_mixed_layer_angstrom": 0.0, "contact_atoms": 60, "contact_atoms_over_3.6_angstrom_from_the_semiconductors": 37, "structure_from_the_learned_potential": {"lattice_angstrom": [[8.028, 0.0, 0.0], [0.0, 11.353, 0.0], [-1.872, 0.494, 37.607]], "species": ["Si", "Si", "Si", "Si", "Si", "Si", "Sc", "Sc", "Sc", "Sc", "Sc", "Sc", "Sc", "Sc", "Sc", "Sc", "Sc", "Sc", "As", "As", "As", "As", "As", "Al", "Al", "As", "As", "Al", "As", "Al", "Al", "Al", "As", "As", "Al", "Al", "Al", "Al", "As", "As", "As", "Al", "As", "Al", "As", "Al", "As", "Al", "As", "Al", "As", "Al", "As", "Al", "As", "Al", "As", "Al", "As", "Al", "As", "Al", "As", "Al", "As", "Al", "As", "Al", "As", "Al", "As", "Al", "As", "Al", "As", "Al", "As", "Al", "As", "Al", "As", "Al", "As", "Al", "As", "Al", "As", "Al", "As", "Al", "As", "Al", "As", "Al", "As", "Al", "As", "As", "As", "As", "Al", "Al", "As", "Al", "Al", "Al", "Al", "As", "As", "Al", "Al", "As", "As", "Al", "As", "As", "As", "As", "Sc", "Sc", "Sc", "Sc", "Sc", "Sc", "Sc", "Sc", "Sc", "Sc", "Sc", "Sc", "Si", "Si", "Si", "Si", "Si", "Si", "Si", "Si", "Si", "Si", "Si", "Si", "Sc", "Sc", "Sc", "Sc", "Sc", "Sc", "Sc", "Sc", "Sc", "Sc", "Sc", "Sc", "Si", "Si", "Si", "Si", "Si", "Si"], "cartesian_positions_angstrom": [[5.859, 10.525, -15.739], [1.86, 10.506, -15.697], [5.871, 6.716, -15.63], [1.862, 6.734, -15.614], [5.876, 2.954, -15.615], [1.858, 2.96, -15.615], [7.884, 1.048, -15.215], [3.875, 8.629, -15.183], [7.865, 8.63, -15.186], [7.887, 4.855, -15.076], [3.87, 4.83, -15.042], [3.851, 1.072, -15.051], [5.813, 10.571, -13.002], [1.868, 10.416, -12.91], [5.854, 6.687, -12.792], [6.049, 2.937, -12.719], [1.73, 2.946, -12.737], [1.901, 6.779, -12.683], [7.912, 0.9, -12.656], [3.931, 8.602, -12.567], [7.832, 8.644, -12.564], [7.904, 4.842, -12.335], [3.889, 4.692, -12.314], [3.825, 1.154, -12.21], [6.02, 9.006, -10.831], [2.225, 1.503, -10.216], [6.0, 1.832, -10.095], [8.005, 0.419, -10.158], [1.945, 7.114, -10.01], [4.565, 11.182, -10.077], [3.849, 5.627, -10.0], [0.046, 5.626, -9.961], [5.96, 6.87, -9.763], [8.009, 10.048, -8.202], [2.088, 2.759, -8.061], [1.946, 8.537, -8.049], [6.014, 2.901, -7.944], [6.024, 8.57, -7.927], [0.063, 4.172, -8.009], [3.988, 9.93, -8.042], [4.0, 4.244, -8.0], [0.0, 0.0, -6.021], [6.021, 7.095, -6.021], [0.0, 5.676, -6.021], [6.021, 1.419, -6.021], [4.014, 0.0, -6.021], [2.007, 7.095, -6.021], [4.014, 5.676, -6.021], [2.007, 1.419, -6.021], [2.007, 2.838, -4.014], [0.0, 9.934, -4.014], [2.007, 8.514, -4.014], [0.0, 4.257, -4.014], [6.021, 2.838, -4.014], [4.014, 9.934, -4.014], [6.021, 8.514, -4.014], [4.014, 4.257, -4.014], [4.014, 5.676, -2.007], [2.007, 1.419, -2.007], [4.014, 0.0, -2.007], [2.007, 7.095, -2.007], [8.028, 5.676, -2.007], [6.021, 1.419, -2.007], [8.028, 0.0, -2.007], [6.021, 7.095, -2.007], [6.021, 8.514, 0.0], [4.014, 4.257, 0.0], [6.021, 2.838, 0.0], [4.014, 9.934, 0.0], [2.007, 8.514, 0.0], [0.0, 4.257, 0.0], [2.007, 2.838, 0.0], [0.0, 9.934, 0.0], [0.0, 0.0, 2.007], [6.021, 7.095, 2.007], [0.0, 5.676, 2.007], [6.021, 1.419, 2.007], [4.014, 0.0, 2.007], [2.007, 7.095, 2.007], [4.014, 5.676, 2.007], [2.007, 1.419, 2.007], [2.007, 2.838, 4.014], [0.0, 9.934, 4.014], [2.007, 8.514, 4.014], [0.0, 4.257, 4.014], [6.021, 2.838, 4.014], [4.014, 9.934, 4.014], [6.021, 8.514, 4.014], [4.014, 4.257, 4.014], [4.014, 5.676, 6.021], [2.007, 1.419, 6.021], [4.014, 0.0, 6.021], [2.007, 7.095, 6.021], [0.0, 5.676, 6.021], [6.021, 1.419, 6.021], [0.0, 0.0, 6.021], [6.021, 7.095, 6.021], [4.01, 4.248, 7.993], [-0.003, 4.357, 8.026], [-0.002, 9.805, 8.046], [6.054, 2.931, 7.927], [1.967, 2.929, 7.928], [4.012, 9.94, 8.097], [5.974, 8.422, 8.108], [2.048, 8.421, 8.11], [0.002, 11.434, 9.856], [4.015, 0.283, 9.914], [1.896, 1.614, 9.93], [6.14, 1.62, 9.933], [4.008, 5.511, 10.06], [-0.007, 5.658, 10.157], [5.9, 7.09, 10.252], [2.113, 7.087, 10.252], [8.008, 3.409, 11.742], [4.006, 3.771, 12.093], [4.009, 10.753, 12.217], [-0.003, 10.914, 12.274], [-0.006, 7.262, 12.604], [6.099, 9.01, 12.591], [1.922, 9.008, 12.593], [1.917, 5.458, 12.614], [6.086, 5.469, 12.619], [2.131, 1.504, 12.57], [5.883, 1.501, 12.572], [-0.011, 3.431, 14.75], [4.003, 3.513, 14.809], [4.004, 10.996, 14.882], [4.003, 7.219, 14.904], [-0.01, 11.029, 14.904], [-0.01, 7.212, 15.101], [2.013, 1.569, 15.377], [5.994, 1.569, 15.374], [2.006, 9.115, 15.442], [6.001, 9.115, 15.441], [1.998, 5.338, 15.452], [6.007, 5.339, 15.452], [1.999, 3.439, 16.98], [6.007, 3.438, 16.978], [2.022, 7.226, 17.052], [5.984, 7.226, 17.053], [2.005, 11.034, 16.988], [6.001, 11.035, 16.988], [-0.011, 5.302, 17.639], [4.004, 5.316, 17.631], [-0.012, 9.144, 17.625], [4.004, 9.133, 17.611], [-0.011, 1.57, 17.586], [4.002, 1.568, 17.594], [1.991, 3.455, 19.778], [6.014, 3.458, 19.759], [1.994, 7.204, 19.792], [6.011, 7.208, 19.791], [1.989, 11.024, 19.742], [6.01, 11.019, 19.732], [-0.008, 5.334, 20.415], [4.002, 5.326, 20.409], [-0.01, 9.108, 20.356], [3.998, 9.108, 20.342], [0.003, 1.57, 20.362], [3.986, 1.578, 20.352]]}, "structure_relaxed_in_r2scan": {"lattice_angstrom": [[8.028, 0.0, 0.0], [0.0, 11.353, 0.0], [-1.873, 0.473, 37.617]], "species": ["Si", "Si", "Si", "Si", "Si", "Si", "Sc", "Sc", "Sc", "Sc", "Sc", "Sc", "Sc", "Sc", "Sc", "Sc", "Sc", "Sc", "As", "As", "As", "As", "As", "Al", "Al", "As", "As", "Al", "As", "Al", "Al", "Al", "As", "As", "Al", "Al", "Al", "Al", "As", "As", "As", "Al", "As", "Al", "As", "Al", "As", "Al", "As", "Al", "As", "Al", "As", "Al", "As", "Al", "As", "Al", "As", "Al", "As", "Al", "As", "Al", "As", "Al", "As", "Al", "As", "Al", "As", "Al", "As", "Al", "As", "Al", "As", "Al", "As", "Al", "As", "Al", "As", "Al", "As", "Al", "As", "Al", "As", "Al", "As", "Al", "As", "Al", "As", "Al", "As", "As", "As", "As", "Al", "Al", "As", "Al", "Al", "Al", "Al", "As", "As", "Al", "Al", "As", "As", "Al", "As", "As", "As", "As", "Sc", "Sc", "Sc", "Sc", "Sc", "Sc", "Sc", "Sc", "Sc", "Sc", "Sc", "Sc", "Si", "Si", "Si", "Si", "Si", "Si", "Si", "Si", "Si", "Si", "Si", "Si", "Sc", "Sc", "Sc", "Sc", "Sc", "Sc", "Sc", "Sc", "Sc", "Sc", "Sc", "Sc", "Si", "Si", "Si", "Si", "Si", "Si"], "cartesian_positions_angstrom": [[5.853, 10.539, -15.733], [1.869, 10.526, -15.695], [5.874, 6.739, -15.613], [1.87, 6.745, -15.602], [5.872, 2.973, -15.615], [1.862, 2.981, -15.618], [7.874, 1.07, -15.251], [3.882, 8.662, -15.176], [7.86, 8.653, -15.196], [7.886, 4.86, -15.091], [3.874, 4.836, -15.054], [3.855, 1.09, -15.078], [5.849, 10.588, -12.969], [1.863, 10.463, -12.881], [5.857, 6.727, -12.789], [6.043, 2.963, -12.696], [1.757, 2.954, -12.719], [1.924, 6.807, -12.681], [7.913, 0.976, -12.691], [3.921, 8.634, -12.54], [7.882, 8.641, -12.565], [7.918, 4.853, -12.344], [3.892, 4.741, -12.313], [3.836, 1.13, -12.262], [6.057, 8.993, -10.843], [2.19, 1.469, -10.237], [5.952, 1.789, -10.086], [7.955, 0.376, -10.206], [1.938, 7.102, -9.973], [4.502, 11.139, -10.135], [3.851, 5.65, -10.0], [0.048, 5.622, -9.957], [5.971, 6.864, -9.75], [8.011, 10.052, -8.175], [2.084, 2.75, -8.084], [1.948, 8.544, -8.039], [6.002, 2.892, -7.961], [6.03, 8.572, -7.934], [0.056, 4.164, -8.0], [3.995, 9.932, -8.039], [3.993, 4.249, -7.999], [0.0, 0.0, -6.021], [6.021, 7.095, -6.021], [0.0, 5.676, -6.021], [6.021, 1.419, -6.021], [4.014, 0.0, -6.021], [2.007, 7.095, -6.021], [4.014, 5.676, -6.021], [2.007, 1.419, -6.021], [2.007, 2.838, -4.014], [0.0, 9.934, -4.014], [2.007, 8.514, -4.014], [0.0, 4.257, -4.014], [6.021, 2.838, -4.014], [4.014, 9.934, -4.014], [6.021, 8.514, -4.014], [4.014, 4.257, -4.014], [4.014, 5.676, -2.007], [2.007, 1.419, -2.007], [4.014, 0.0, -2.007], [2.007, 7.095, -2.007], [8.028, 5.676, -2.007], [6.021, 1.419, -2.007], [8.028, 0.0, -2.007], [6.021, 7.095, -2.007], [6.021, 8.514, 0.0], [4.014, 4.257, 0.0], [6.021, 2.838, 0.0], [4.014, 9.934, 0.0], [2.007, 8.514, 0.0], [0.0, 4.257, 0.0], [2.007, 2.838, 0.0], [0.0, 9.934, 0.0], [0.0, 0.0, 2.007], [6.021, 7.095, 2.007], [0.0, 5.676, 2.007], [6.021, 1.419, 2.007], [4.014, 0.0, 2.007], [2.007, 7.095, 2.007], [4.014, 5.676, 2.007], [2.007, 1.419, 2.007], [2.007, 2.838, 4.014], [0.0, 9.934, 4.014], [2.007, 8.514, 4.014], [0.0, 4.257, 4.014], [6.021, 2.838, 4.014], [4.014, 9.934, 4.014], [6.021, 8.514, 4.014], [4.014, 4.257, 4.014], [4.014, 5.676, 6.021], [2.007, 1.419, 6.021], [4.014, 0.0, 6.021], [2.007, 7.095, 6.021], [0.0, 5.676, 6.021], [6.021, 1.419, 6.021], [0.0, 0.0, 6.021], [6.021, 7.095, 6.021], [4.01, 4.254, 7.987], [-0.004, 4.372, 8.043], [-0.003, 9.821, 8.044], [6.058, 2.937, 7.932], [1.963, 2.938, 7.931], [4.012, 9.941, 8.086], [5.976, 8.435, 8.104], [2.046, 8.436, 8.103], [-0.002, 11.454, 9.854], [4.011, 0.277, 9.914], [1.909, 1.586, 9.893], [6.116, 1.59, 9.898], [4.005, 5.522, 10.064], [-0.008, 5.693, 10.19], [5.895, 7.098, 10.221], [2.115, 7.098, 10.219], [8.017, 3.501, 11.901], [4.003, 3.754, 12.09], [4.004, 10.788, 12.229], [-0.008, 10.862, 12.25], [-0.009, 7.276, 12.583], [6.072, 8.974, 12.572], [1.938, 8.97, 12.57], [1.943, 5.463, 12.614], [6.063, 5.464, 12.612], [2.116, 1.505, 12.548], [5.89, 1.505, 12.551], [-0.012, 3.435, 14.791], [4.001, 3.49, 14.844], [4.002, 10.996, 14.905], [4.001, 7.21, 14.95], [-0.012, 11.034, 14.891], [-0.013, 7.183, 15.084], [2.007, 1.553, 15.369], [5.996, 1.553, 15.368], [2.002, 9.114, 15.432], [6.0, 9.114, 15.43], [1.995, 5.327, 15.465], [6.007, 5.327, 15.462], [1.99, 3.435, 17.0], [6.01, 3.434, 16.997], [2.022, 7.224, 17.076], [5.981, 7.226, 17.075], [1.997, 11.014, 17.001], [6.005, 11.016, 17.001], [-0.013, 5.316, 17.634], [4.001, 5.313, 17.632], [-0.013, 9.132, 17.603], [4.001, 9.13, 17.6], [-0.009, 1.551, 17.571], [3.997, 1.562, 17.573], [1.989, 3.459, 19.791], [6.01, 3.452, 19.783], [1.996, 7.204, 19.829], [6.009, 7.205, 19.822], [1.991, 11.003, 19.755], [6.008, 11.004, 19.755], [-0.01, 5.335, 20.413], [3.999, 5.329, 20.408], [-0.011, 9.1, 20.354], [3.998, 9.102, 20.335], [0.008, 1.557, 20.351], [3.977, 1.559, 20.335]]}}], "notes_on_the_results": {"notes": ["in cell 1 the two interfaces together are rich in the semiconductor's anions, as the search could choose among a face's endings and add atoms; a real contact with fewer to draw on could have another barrier", "a negative interface energy may mean that the two crystals gain by reacting, or may come from where a free chemical potential was put in its range. The barrier is that of the arrangements found, and another search could give a different one", "the search could add or remove atoms at the chemical potentials given, as if from a reservoir, and the interface energy includes what that gained; had the two crystals been their only source, with pure elements left over, the same cells would give 1.24 J/m², or less if those elements reacted in turn"]}, "run_times": ["structure search with the learned potential PET-MAD, 2 runs (160 to 165 atoms): 620 to 945 s each on 16 vCPUs (AMD EPYC, Intel Xeon).", "r²SCAN relaxation in our DFT code (160 atoms): 172 s on 16 vCPUs (AMD EPYC).", "r²SCAN single point in our DFT code (160 atoms): 485 s on 16 vCPUs (AMD EPYC)."]}